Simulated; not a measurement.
{"material": "amorphous Si₀.₆Al₀.₄O₁.₈ on 4H-SiC", "family": "amorphous insulators on GaN and silicon carbide", "design": {"channel": "4H-SiC", "host": "Si", "guest": "Al", "share": 0.4, "nitrogen": 0}, "what": "one periodic stack of amorphous Si₀.₆Al₀.₄O₁.₈ and 4H-SiC(0001), with two interfaces", "formula": "Al16C120H24O84Si144", "method": "Quenched from the melt with the learned potential PET-MAD, and partly relaxed in r²SCAN with the channel's inner planes held. The barriers use this stack's line-up, HSE06 edges for the channel, and dielectric-dependent PBE0 edges for the vibrating glass. The channel is two mirrored halves, whose backs are capped with hydrogen and face each other across a gap.", "check_against_measurements": {"summary": "Barriers for holes were compared with 18 photoemission values from three groups, mostly of simple oxides on GaN. A change of insulator within one group's values was 0.63 eV off, against 1.03 eV for predicting no change, but among the metal oxides alone it was hardly better than predicting no change. Barriers for electrons failed the same check (1.6 eV off, no better than no change), and oxynitrides, the interface's own dipole and the other properties are unchecked.", "properties": {"barrier for holes": {"bar": "missed, with an error in a change of 0.63 eV, where 0.5 was allowed and predicting no change gives 1.03", "least_change_taken_as_resolved": "0.65 eV"}}, "failed": {"barrier for electrons": "an error in a change of 1.63 eV, against a bar of 0.50 and 1.60 for predicting no change"}}, "known_limit": "Against 12 measured cases on GaN and SiC, ten of this method's conduction edges were within about 0.8 eV, as often high as low. MgO's was about 3 eV too low, and that of an oxide of Al and Ti 1.5 eV too high. So a change in the barrier for electrons between insulators was no better than predicting none.", "caveats": ["By our own rule, a cell is partly crystallised if its cations' strongest Bragg peak is over half a perfect crystal's. Glassy ones have 0.15 to 0.4 of it, and some lie between.", "The hybrid's gaps of these glasses can miss those of real films by about 2 eV either way. Silica's is 9.9 eV against a measured 8.9 (Afanas'ev and Stesmans, 2000), and MgO's barriers on GaN are 2.3 eV for holes and 0.1 for electrons, against a measured 1.2 and 2.8 (Supardan and colleagues, 2019)."], "against_photoemission": "This very pair wasn't compared. In the check's SiO₂ on 4H-SiC, the insulator's conduction edge over the channel's valence edge is 0.13 eV above one group's measured value, and the barrier for holes is 0.88 eV above one group's measured value. This design may miss by another amount.", "quench_ps": 13.8, "partly_crystallised": false, "strongest_bragg_peak_of_the_cations": 0.188, "barriers_ev": {"electrons": 2.597, "holes": 2.975}, "r2scan_gap_at_one_k_point_ev": 1.413, "largest_force_left_ev_angstrom": 0.046, "structure_from_learned_potential": {"lattice_angstrom": [[9.228, 5.328, 0.0], [-9.228, 5.328, 0.0], [0.0, 0.0, 48.346]], "sites_fractional": [["Si", 0.0004, 0.5011, 0.5652], ["Si", 0.1668, 0.8314, 0.5666], ["Si", 0.0054, 0.0015, 0.5671], ["Si", 0.1582, 0.338, 0.5686], ["Si", 0.3348, 0.6705, 0.5649], ["Si", 0.3344, 0.1697, 0.5605], ["Si", 0.4993, 0.5068, 0.5694], ["Si", 0.6698, 0.8378, 0.5676], ["Si", 0.5005, 0.9992, 0.5651], ["Si", 0.6708, 0.3305, 0.5708], ["Si", 0.8381, 0.6688, 0.5688], ["Si", 0.8303, 0.1654, 0.5648], ["C", 0.1673, 0.6687, 0.5523], ["C", 0.3319, 0.0013, 0.5533], ["C", 0.168, 0.173, 0.5547], ["C", 0.3312, 0.4997, 0.555], ["C", 0.5034, 0.835, 0.5524], ["C", 0.5038, 0.3377, 0.5569], ["C", 0.6689, 0.6681, 0.5557], ["C", 0.8384, 0.0004, 0.5536], ["C", 0.6634, 0.1675, 0.5532], ["C", 0.8306, 0.4997, 0.555], ["C", 0.0021, 0.8339, 0.5543], ["C", 0.9971, 0.3333, 0.5524], ["Si", 0.1665, 0.6669, 0.5141], ["Si", 0.3328, 0.9997, 0.5139], ["Si", 0.166, 0.1681, 0.5145], ["Si", 0.3328, 0.4999, 0.5153], ["Si", 0.5013, 0.8337, 0.5142], ["Si", 0.5018, 0.335, 0.5152], ["Si", 0.6671, 0.667, 0.5157], ["Si", 0.834, 0.9994, 0.5148], ["Si", 0.6663, 0.1674, 0.5147], ["Si", 0.8323, 0.4996, 0.5155], ["Si", 0.9995, 0.8325, 0.515], ["Si", 0.9998, 0.3335, 0.5143], ["C", 0.1667, 0.5, 0.5018], ["C", 0.3333, 0.8333, 0.5018], ["C", 0.1667, 1.0, 0.5018], ["C", 0.3333, 0.3333, 0.5018], ["C", 0.5, 0.6667, 0.5018], ["C", 0.5, 0.1667, 0.5018], ["C", 0.6667, 0.5, 0.5018], ["C", 0.8333, 0.8333, 0.5018], ["C", 0.6667, 1.0, 0.5018], ["C", 0.8333, 0.3333, 0.5018], ["C", 0.0, 0.6667, 0.5018], ["C", 0.0, 0.1667, 0.5018], ["Si", 0.1667, 0.5, 0.4627], ["Si", 0.3333, 0.8333, 0.4627], ["Si", 0.1667, 1.0, 0.4627], ["Si", 0.3333, 0.3333, 0.4627], ["Si", 0.5, 0.6667, 0.4627], ["Si", 0.5, 0.1667, 0.4627], ["Si", 0.6667, 0.5, 0.4627], ["Si", 0.8333, 0.8333, 0.4627], ["Si", 0.6667, 1.0, 0.4627], ["Si", 0.8333, 0.3333, 0.4627], ["Si", 0.0, 0.6667, 0.4627], ["Si", 0.0, 0.1667, 0.4627], ["C", 0.1667, 0.6667, 0.4496], ["C", 0.3333, 0.0, 0.4496], ["C", 0.1667, 0.1667, 0.4496], ["C", 0.3333, 0.5, 0.4496], ["C", 0.5, 0.8333, 0.4496], ["C", 0.5, 0.3333, 0.4496], ["C", 0.6667, 0.6667, 0.4496], ["C", 0.8333, 0.0, 0.4496], ["C", 0.6667, 0.1667, 0.4496], ["C", 0.8333, 0.5, 0.4496], ["C", 0.0, 0.8333, 0.4496], ["C", 0.0, 0.3333, 0.4496], ["Si", 0.1667, 0.6667, 0.4106], ["Si", 0.3333, 0.0, 0.4106], ["Si", 0.1667, 0.1667, 0.4106], ["Si", 0.3333, 0.5, 0.4106], ["Si", 0.5, 0.8333, 0.4106], ["Si", 0.5, 0.3333, 0.4106], ["Si", 0.6667, 0.6667, 0.4106], ["Si", 0.8333, 0.0, 0.4106], ["Si", 0.6667, 0.1667, 0.4106], ["Si", 0.8333, 0.5, 0.4106], ["Si", 0.0, 0.8333, 0.4106], ["Si", 0.0, 0.3333, 0.4106], ["C", 1.0, 0.5, 0.3977], ["C", 0.1667, 0.8333, 0.3977], ["C", 0.0, 0.0, 0.3977], ["C", 0.1667, 0.3333, 0.3977], ["C", 0.3333, 0.6667, 0.3977], ["C", 0.3333, 0.1667, 0.3977], ["C", 0.5, 0.5, 0.3977], ["C", 0.6667, 0.8333, 0.3977], ["C", 0.5, 1.0, 0.3977], ["C", 0.6667, 0.3333, 0.3977], ["C", 0.8333, 0.6667, 0.3977], ["C", 0.8333, 0.1667, 0.3977], ["Si", 1.0, 0.5, 0.3585], ["Si", 0.1667, 0.8333, 0.3585], ["Si", 0.0, 0.0, 0.3585], ["Si", 0.1667, 0.3333, 0.3585], ["Si", 0.3333, 0.6667, 0.3585], ["Si", 0.3333, 0.1667, 0.3585], ["Si", 0.5, 0.5, 0.3585], ["Si", 0.6667, 0.8333, 0.3585], ["Si", 0.5, 1.0, 0.3585], ["Si", 0.6667, 0.3333, 0.3585], ["Si", 0.8333, 0.6667, 0.3585], ["Si", 0.8333, 0.1667, 0.3585], ["C", 0.1667, 0.6667, 0.3455], ["C", 0.3333, 0.0, 0.3455], ["C", 0.1667, 0.1667, 0.3455], ["C", 0.3333, 0.5, 0.3455], ["C", 0.5, 0.8333, 0.3455], ["C", 0.5, 0.3333, 0.3455], ["C", 0.6667, 0.6667, 0.3455], ["C", 0.8333, 0.0, 0.3455], ["C", 0.6667, 0.1667, 0.3455], ["C", 0.8333, 0.5, 0.3455], ["C", 0.0, 0.8333, 0.3455], ["C", 0.0, 0.3333, 0.3455], ["H", 0.1667, 0.6667, 0.3233], ["H", 0.3333, 0.0, 0.3233], ["H", 0.1667, 0.1667, 0.3233], ["H", 0.3333, 0.5, 0.3233], ["H", 0.5, 0.8333, 0.3233], ["H", 0.5, 0.3333, 0.3233], ["H", 0.6667, 0.6667, 0.3233], ["H", 0.8333, 0.0, 0.3233], ["H", 0.6667, 0.1667, 0.3233], ["H", 0.8333, 0.5, 0.3233], ["H", 0.0, 0.8333, 0.3233], ["H", 0.0, 0.3333, 0.3233], ["Si", 0.0047, 0.5033, 0.9996], ["Si", 0.169, 0.8388, 0.0005], ["Si", 0.0039, 0.0011, 0.0003], ["Si", 0.1698, 0.3396, 0.0013], ["Si", 0.3394, 0.6727, 0.0001], ["Si", 0.3383, 0.1847, 0.9968], ["Si", 0.5043, 0.5107, 0.0015], ["Si", 0.6721, 0.8453, 0.9997], ["Si", 0.4985, 0.0076, 0.9978], ["Si", 0.6686, 0.3394, 0.9976], ["Si", 0.8356, 0.671, 0.0016], ["Si", 0.8417, 0.1746, 0.9993], ["C", 0.1707, 0.6715, 0.0122], ["C", 0.3341, 0.0105, 0.0113], ["C", 0.1686, 0.1716, 0.0121], ["C", 0.3344, 0.5049, 0.014], ["C", 0.5031, 0.8413, 0.0123], ["C", 0.5049, 0.3411, 0.0126], ["C", 0.6712, 0.6767, 0.0132], ["C", 0.8395, 0.0074, 0.0126], ["C", 0.6705, 0.1717, 0.0109], ["C", 0.8363, 0.5027, 0.0121], ["C", 0.0027, 0.8364, 0.0146], ["C", 0.0037, 0.3388, 0.0138], ["Si", 0.1672, 0.6673, 0.0518], ["Si", 0.3336, 0.0028, 0.0512], ["Si", 0.1674, 0.1672, 0.0517], ["Si", 0.3331, 0.5007, 0.0526], ["Si", 0.5005, 0.835, 0.0517], ["Si", 0.5007, 0.3338, 0.0516], ["Si", 0.6674, 0.6687, 0.0522], ["Si", 0.8344, 0.0013, 0.0519], ["Si", 0.6672, 0.1675, 0.051], ["Si", 0.8336, 0.4998, 0.0517], ["Si", 0.0006, 0.8339, 0.0527], ["Si", 0.0004, 0.3341, 0.0524], ["C", 0.1667, 0.5, 0.065], ["C", 0.3333, 0.8333, 0.065], ["C", 0.1667, 1.0, 0.065], ["C", 0.3333, 0.3333, 0.065], ["C", 0.5, 0.6667, 0.065], ["C", 0.5, 0.1667, 0.065], ["C", 0.6667, 0.5, 0.065], ["C", 0.8333, 0.8333, 0.065], ["C", 0.6667, 1.0, 0.065], ["C", 0.8333, 0.3333, 0.065], ["C", 0.0, 0.6667, 0.065], ["C", 0.0, 0.1667, 0.065], ["Si", 0.1667, 0.5, 0.1042], ["Si", 0.3333, 0.8333, 0.1042], ["Si", 0.1667, 1.0, 0.1042], ["Si", 0.3333, 0.3333, 0.1042], ["Si", 0.5, 0.6667, 0.1042], ["Si", 0.5, 0.1667, 0.1042], ["Si", 0.6667, 0.5, 0.1042], ["Si", 0.8333, 0.8333, 0.1042], ["Si", 0.6667, 1.0, 0.1042], ["Si", 0.8333, 0.3333, 0.1042], ["Si", 0.0, 0.6667, 0.1042], ["Si", 0.0, 0.1667, 0.1042], ["C", 0.1667, 0.6667, 0.1172], ["C", 0.3333, 0.0, 0.1172], ["C", 0.1667, 0.1667, 0.1172], ["C", 0.3333, 0.5, 0.1172], ["C", 0.5, 0.8333, 0.1172], ["C", 0.5, 0.3333, 0.1172], ["C", 0.6667, 0.6667, 0.1172], ["C", 0.8333, 0.0, 0.1172], ["C", 0.6667, 0.1667, 0.1172], ["C", 0.8333, 0.5, 0.1172], ["C", 0.0, 0.8333, 0.1172], ["C", 0.0, 0.3333, 0.1172], ["Si", 0.1667, 0.6667, 0.1563], ["Si", 0.3333, 0.0, 0.1563], ["Si", 0.1667, 0.1667, 0.1563], ["Si", 0.3333, 0.5, 0.1563], ["Si", 0.5, 0.8333, 0.1563], ["Si", 0.5, 0.3333, 0.1563], ["Si", 0.6667, 0.6667, 0.1563], ["Si", 0.8333, 0.0, 0.1563], ["Si", 0.6667, 0.1667, 0.1563], ["Si", 0.8333, 0.5, 0.1563], ["Si", 0.0, 0.8333, 0.1563], ["Si", 0.0, 0.3333, 0.1563], ["C", 1.0, 0.5, 0.1691], ["C", 0.1667, 0.8333, 0.1691], ["C", 0.0, 0.0, 0.1691], ["C", 0.1667, 0.3333, 0.1691], ["C", 0.3333, 0.6667, 0.1691], ["C", 0.3333, 0.1667, 0.1691], ["C", 0.5, 0.5, 0.1691], ["C", 0.6667, 0.8333, 0.1691], ["C", 0.5, 1.0, 0.1691], ["C", 0.6667, 0.3333, 0.1691], ["C", 0.8333, 0.6667, 0.1691], ["C", 0.8333, 0.1667, 0.1691], ["Si", 1.0, 0.5, 0.2083], ["Si", 0.1667, 0.8333, 0.2083], ["Si", 0.0, 0.0, 0.2083], ["Si", 0.1667, 0.3333, 0.2083], ["Si", 0.3333, 0.6667, 0.2083], ["Si", 0.3333, 0.1667, 0.2083], ["Si", 0.5, 0.5, 0.2083], ["Si", 0.6667, 0.8333, 0.2083], ["Si", 0.5, 1.0, 0.2083], ["Si", 0.6667, 0.3333, 0.2083], ["Si", 0.8333, 0.6667, 0.2083], ["Si", 0.8333, 0.1667, 0.2083], ["C", 0.1667, 0.6667, 0.2214], ["C", 0.3333, 0.0, 0.2214], ["C", 0.1667, 0.1667, 0.2214], ["C", 0.3333, 0.5, 0.2214], ["C", 0.5, 0.8333, 0.2214], ["C", 0.5, 0.3333, 0.2214], ["C", 0.6667, 0.6667, 0.2214], ["C", 0.8333, 0.0, 0.2214], ["C", 0.6667, 0.1667, 0.2214], ["C", 0.8333, 0.5, 0.2214], ["C", 0.0, 0.8333, 0.2214], ["C", 0.0, 0.3333, 0.2214], ["H", 0.1667, 0.6667, 0.2435], ["H", 0.3333, 0.0, 0.2435], ["H", 0.1667, 0.1667, 0.2435], ["H", 0.3333, 0.5, 0.2435], ["H", 0.5, 0.8333, 0.2435], ["H", 0.5, 0.3333, 0.2435], ["H", 0.6667, 0.6667, 0.2435], ["H", 0.8333, 0.0, 0.2435], ["H", 0.6667, 0.1667, 0.2435], ["H", 0.8333, 0.5, 0.2435], ["H", 0.0, 0.8333, 0.2435], ["H", 0.0, 0.3333, 0.2435], ["O", 0.9384, 0.0329, 0.6917], ["O", 0.172, 0.9695, 0.693], ["O", 0.4544, 0.6297, 0.6524], ["Al", 0.5835, 0.0132, 0.7995], ["O", 0.5141, 0.4404, 0.9219], ["Si", 0.48, 0.1821, 0.7553], ["O", 0.468, 0.5928, 0.873], ["O", 0.6714, 0.3187, 0.6042], ["O", 0.408, 0.2207, 0.6905], ["O", 0.3577, 0.8106, 0.9212], ["Al", 0.7446, 0.0102, 0.6209], ["O", 0.6332, 0.6356, 0.8291], ["O", 0.0054, 0.9734, 0.9665], ["O", 0.7012, 0.3628, 0.9], ["O", 0.1221, 0.4702, 0.7386], ["Al", 0.3073, 0.6472, 0.6609], ["O", 0.6073, 0.2622, 0.7282], ["O", 0.0431, 0.0101, 0.6], ["O", 0.5585, 0.7369, 0.9236], ["O", 0.8368, 0.9378, 0.9188], ["O", 0.2322, 0.6192, 0.6931], ["O", 0.6885, 0.4805, 0.6952], ["O", 0.8682, 0.6842, 0.6024], ["Al", 0.5234, 0.6889, 0.8028], ["O", 0.879, 0.1963, 0.9655], ["O", 0.1436, 0.8271, 0.9665], ["O", 0.3429, 0.2305, 0.9639], ["Si", 0.1004, 0.9344, 0.8529], ["Si", 0.0295, 0.0307, 0.6329], ["Si", 0.5559, 0.2538, 0.8831], ["Si", 0.1768, 0.2452, 0.8431], ["Si", 0.857, 0.6942, 0.6358], ["O", 0.1809, 0.1495, 0.6475], ["Si", 0.9442, 0.1677, 0.7074], ["O", 0.3265, 0.3562, 0.8252], ["Al", 0.1729, 0.4271, 0.8954], ["O", 0.7587, 0.722, 0.8849], ["O", 0.6025, 0.8665, 0.7928], ["Si", 0.0587, 0.3203, 0.7568], ["Si", 0.0157, 0.342, 0.9518], ["O", 0.6433, 0.0182, 0.9225], ["O", 0.4331, 0.2733, 0.7735], ["O", 0.4307, 0.9816, 0.8175], ["O", 0.0341, 0.1887, 0.7359], ["O", 0.5127, 0.3574, 0.8654], ["Si", 0.0905, 0.4859, 0.7063], ["Si", 0.3351, 0.8292, 0.6119], ["Al", 0.5745, 0.6027, 0.9022], ["Al", 0.4822, 0.0181, 0.6584], ["O", 0.3928, 0.0996, 0.6415], ["Si", 0.3823, 0.6871, 0.9339], ["O", 0.4389, 0.8403, 0.8631], ["O", 0.6412, 0.0606, 0.6407], ["O", 0.0279, 0.9573, 0.8811], ["Al", 0.7905, 0.7686, 0.8456], ["O", 0.0342, 0.3266, 0.6919], ["O", 0.1948, 0.3061, 0.874], ["Al", 0.745, 0.2039, 0.7449], ["O", 0.4501, 0.3789, 0.6476], ["O", 0.9747, 0.8655, 0.6475], ["O", 0.0302, 0.3452, 0.9192], ["Al", 0.991, 0.9081, 0.6882], ["O", 0.8957, 0.5962, 0.6556], ["O", 0.8085, 0.1537, 0.5972], ["Al", 0.473, 0.9997, 0.9292], ["O", 0.4715, 0.1591, 0.9144], ["O", 0.4804, 0.012, 0.965], ["O", 0.6852, 0.8751, 0.9663], ["Al", 0.6032, 0.3375, 0.9313], ["Si", 0.9028, 0.8543, 0.902], ["Si", 0.519, 0.5463, 0.6364], ["O", 0.3382, 0.6913, 0.5982], ["O", 0.1913, 0.8312, 0.6003], ["Si", 0.4068, 0.9641, 0.8502], ["O", 0.8499, 0.6854, 0.9678], ["Si", 0.3274, 0.0387, 0.7053], ["O", 0.9782, 0.7952, 0.9229], ["O", 0.667, 0.3452, 0.9641], ["O", 0.6428, 0.2529, 0.6683], ["Si", 0.0504, 0.4164, 0.6214], ["O", 0.7443, 0.135, 0.8179], ["O", 0.2402, 0.9168, 0.8585], ["O", 0.4753, 0.5507, 0.7803], ["O", 0.8955, 0.7373, 0.7006], ["O", 0.5861, 0.1221, 0.7686], ["O", 0.4354, 0.9907, 0.6931], ["O", 0.0093, 0.5029, 0.5981], ["O", 0.168, 0.3476, 0.9659], ["Si", 0.597, 0.3084, 0.6949], ["O", 0.0126, 0.4816, 0.9656], ["Si", 0.8642, 0.5844, 0.6896], ["O", 0.2146, 0.5756, 0.8745], ["Al", 0.7255, 0.2567, 0.6347], ["O", 0.907, 0.3259, 0.6388], ["O", 0.3419, 0.06, 0.7383], ["Si", 0.6903, 0.9095, 0.9337], ["O", 0.5268, 0.1171, 0.8643], ["O", 0.9638, 0.7991, 0.8383], ["O", 0.6915, 0.6448, 0.6417], ["O", 0.9513, 0.5151, 0.7041], ["O", 0.1732, 0.532, 0.6398], ["Al", 0.3654, 0.3956, 0.9479], ["Si", 0.8562, 0.0965, 0.8298], ["O", 0.3803, 0.6341, 0.8273], ["Si", 0.3669, 0.6667, 0.859], ["O", 0.171, 0.3259, 0.7792], ["Al", 0.4841, 0.4794, 0.8458], ["O", 0.4723, 0.9744, 0.5982], ["O", 0.162, 0.0893, 0.8374], ["O", 0.8952, 0.2837, 0.766], ["O", 0.3592, 0.8295, 0.645], ["O", 0.8096, 0.9432, 0.842], ["O", 0.4945, 0.5185, 0.6027], ["O", 0.6746, 0.8521, 0.6008], ["O", 0.7832, 0.1415, 0.7152], ["O", 0.3132, 0.5151, 0.9232], ["Al", 0.3498, 0.3753, 0.7856], ["O", 0.4948, 0.5285, 0.9688], ["Si", 0.3511, 0.2106, 0.6544], ["Si", 0.9974, 0.8228, 0.9556], ["O", 0.8992, 0.0545, 0.6385], ["O", 0.3482, 0.6748, 0.9664], ["O", 0.1261, 0.3368, 0.6017], ["O", 0.0196, 0.2242, 0.8317]]}, "structure_after_r2scan": {"lattice_angstrom": [[9.228, 5.328, 0.0], [-9.228, 5.328, 0.0], [0.0, 0.0, 48.346]], "sites_fractional": [["Si", 0.9979, 0.4972, 0.5653], ["Si", 0.1653, 0.8275, 0.567], ["Si", 0.0037, 0.9972, 0.5675], ["Si", 0.1568, 0.3351, 0.5688], ["Si", 0.3335, 0.6667, 0.5651], ["Si", 0.333, 0.1663, 0.5608], ["Si", 0.4975, 0.5014, 0.5693], ["Si", 0.6677, 0.8331, 0.5675], ["Si", 0.4983, 0.995, 0.5654], ["Si", 0.6687, 0.326, 0.5708], ["Si", 0.8353, 0.6641, 0.5687], ["Si", 0.8288, 0.1612, 0.5652], ["C", 0.1655, 0.6647, 0.5526], ["C", 0.3305, 0.9981, 0.5535], ["C", 0.1662, 0.1696, 0.5552], ["C", 0.3303, 0.4965, 0.5551], ["C", 0.5018, 0.8316, 0.5525], ["C", 0.5025, 0.3341, 0.5566], ["C", 0.6668, 0.6641, 0.5557], ["C", 0.8372, 0.9971, 0.5538], ["C", 0.6622, 0.1634, 0.5535], ["C", 0.8291, 0.4964, 0.5549], ["C", 0.0004, 0.8302, 0.5546], ["C", 0.9953, 0.3298, 0.5527], ["Si", 0.166, 0.6662, 0.5144], ["Si", 0.3326, 0.9991, 0.514], ["Si", 0.1658, 0.1676, 0.5146], ["Si", 0.3325, 0.4994, 0.5154], ["Si", 0.5012, 0.8332, 0.5144], ["Si", 0.5016, 0.3342, 0.5151], ["Si", 0.6667, 0.6663, 0.5158], ["Si", 0.834, 0.9988, 0.515], ["Si", 0.6661, 0.1666, 0.5148], ["Si", 0.8318, 0.4988, 0.5156], ["Si", 0.9993, 0.8318, 0.5152], ["Si", 0.9994, 0.3329, 0.5145], ["C", 0.1667, 0.5, 0.5018], ["C", 0.3333, 0.8333, 0.5018], ["C", 0.1667, 1.0, 0.5018], ["C", 0.3333, 0.3333, 0.5018], ["C", 0.5, 0.6667, 0.5018], ["C", 0.5, 0.1667, 0.5018], ["C", 0.6667, 0.5, 0.5018], ["C", 0.8333, 0.8333, 0.5018], ["C", 0.6667, 1.0, 0.5018], ["C", 0.8333, 0.3333, 0.5018], ["C", 0.0, 0.6667, 0.5018], ["C", 0.0, 0.1667, 0.5018], ["Si", 0.1667, 0.5, 0.4627], ["Si", 0.3333, 0.8333, 0.4627], ["Si", 0.1667, 1.0, 0.4627], ["Si", 0.3333, 0.3333, 0.4627], ["Si", 0.5, 0.6667, 0.4627], ["Si", 0.5, 0.1667, 0.4627], ["Si", 0.6667, 0.5, 0.4627], ["Si", 0.8333, 0.8333, 0.4627], ["Si", 0.6667, 1.0, 0.4627], ["Si", 0.8333, 0.3333, 0.4627], ["Si", 0.0, 0.6667, 0.4627], ["Si", 0.0, 0.1667, 0.4627], ["C", 0.1667, 0.6667, 0.4496], ["C", 0.3333, 0.0, 0.4496], ["C", 0.1667, 0.1667, 0.4496], ["C", 0.3333, 0.5, 0.4496], ["C", 0.5, 0.8333, 0.4496], ["C", 0.5, 0.3333, 0.4496], ["C", 0.6667, 0.6667, 0.4496], ["C", 0.8333, 0.0, 0.4496], ["C", 0.6667, 0.1667, 0.4496], ["C", 0.8333, 0.5, 0.4496], ["C", 0.0, 0.8333, 0.4496], ["C", 0.0, 0.3333, 0.4496], ["Si", 0.1667, 0.6667, 0.4106], ["Si", 0.3333, 0.0, 0.4106], ["Si", 0.1667, 0.1667, 0.4106], ["Si", 0.3333, 0.5, 0.4106], ["Si", 0.5, 0.8333, 0.4106], ["Si", 0.5, 0.3333, 0.4106], ["Si", 0.6667, 0.6667, 0.4106], ["Si", 0.8333, 0.0, 0.4106], ["Si", 0.6667, 0.1667, 0.4106], ["Si", 0.8333, 0.5, 0.4106], ["Si", 0.0, 0.8333, 0.4106], ["Si", 0.0, 0.3333, 0.4106], ["C", 1.0, 0.5, 0.3977], ["C", 0.1667, 0.8333, 0.3977], ["C", 0.0, 0.0, 0.3977], ["C", 0.1667, 0.3333, 0.3977], ["C", 0.3333, 0.6667, 0.3977], ["C", 0.3333, 0.1667, 0.3977], ["C", 0.5, 0.5, 0.3977], ["C", 0.6667, 0.8333, 0.3977], ["C", 0.5, 1.0, 0.3977], ["C", 0.6667, 0.3333, 0.3977], ["C", 0.8333, 0.6667, 0.3977], ["C", 0.8333, 0.1667, 0.3977], ["Si", 1.0, 0.5, 0.3585], ["Si", 0.1667, 0.8333, 0.3585], ["Si", 0.0, 0.0, 0.3585], ["Si", 0.1667, 0.3333, 0.3585], ["Si", 0.3333, 0.6667, 0.3585], ["Si", 0.3333, 0.1667, 0.3585], ["Si", 0.5, 0.5, 0.3585], ["Si", 0.6667, 0.8333, 0.3585], ["Si", 0.5, 1.0, 0.3585], ["Si", 0.6667, 0.3333, 0.3585], ["Si", 0.8333, 0.6667, 0.3585], ["Si", 0.8333, 0.1667, 0.3585], ["C", 0.1667, 0.6667, 0.3455], ["C", 0.3333, 0.0, 0.3455], ["C", 0.1667, 0.1667, 0.3455], ["C", 0.3333, 0.5, 0.3455], ["C", 0.5, 0.8333, 0.3455], ["C", 0.5, 0.3333, 0.3455], ["C", 0.6667, 0.6667, 0.3455], ["C", 0.8333, 0.0, 0.3455], ["C", 0.6667, 0.1667, 0.3455], ["C", 0.8333, 0.5, 0.3455], ["C", 0.0, 0.8333, 0.3455], ["C", 0.0, 0.3333, 0.3455], ["H", 0.1667, 0.6667, 0.3233], ["H", 0.3333, 0.0, 0.3233], ["H", 0.1667, 0.1667, 0.3233], ["H", 0.3333, 0.5, 0.3233], ["H", 0.5, 0.8333, 0.3233], ["H", 0.5, 0.3333, 0.3233], ["H", 0.6667, 0.6667, 0.3233], ["H", 0.8333, 0.0, 0.3233], ["H", 0.6667, 0.1667, 0.3233], ["H", 0.8333, 0.5, 0.3233], ["H", 0.0, 0.8333, 0.3233], ["H", 0.0, 0.3333, 0.3233], ["Si", 0.002, 0.4989, 0.9996], ["Si", 0.1667, 0.8346, 0.0007], ["Si", 0.0013, 0.9973, 0.0004], ["Si", 0.1668, 0.3349, 0.0018], ["Si", 0.3364, 0.6678, 0.0002], ["Si", 0.3355, 0.1787, 0.9975], ["Si", 0.5012, 0.5058, 0.0014], ["Si", 0.6692, 0.8399, 0.9998], ["Si", 0.4958, 0.002, 0.9982], ["Si", 0.6656, 0.3348, 0.9979], ["Si", 0.8329, 0.6671, 0.0019], ["Si", 0.8381, 0.1699, 0.9998], ["C", 0.1685, 0.6677, 0.0122], ["C", 0.3322, 0.0062, 0.0116], ["C", 0.1661, 0.1674, 0.0124], ["C", 0.3321, 0.501, 0.0141], ["C", 0.5008, 0.8367, 0.0123], ["C", 0.5026, 0.3373, 0.0128], ["C", 0.6683, 0.6721, 0.0132], ["C", 0.8366, 0.0029, 0.0126], ["C", 0.6675, 0.1675, 0.0111], ["C", 0.8341, 0.4991, 0.012], ["C", 0.0006, 0.8331, 0.0147], ["C", 0.0012, 0.3349, 0.014], ["Si", 0.1668, 0.6665, 0.0518], ["Si", 0.3331, 0.0019, 0.0513], ["Si", 0.1667, 0.1663, 0.0518], ["Si", 0.3327, 0.5, 0.0525], ["Si", 0.5001, 0.8341, 0.0516], ["Si", 0.5004, 0.3333, 0.0516], ["Si", 0.6669, 0.6678, 0.0522], ["Si", 0.8339, 0.0005, 0.0519], ["Si", 0.6666, 0.1666, 0.0511], ["Si", 0.8333, 0.4991, 0.0516], ["Si", 0.0002, 0.8335, 0.0527], ["Si", 0.0001, 0.3335, 0.0525], ["C", 0.1667, 0.5, 0.065], ["C", 0.3333, 0.8333, 0.065], ["C", 0.1667, 1.0, 0.065], ["C", 0.3333, 0.3333, 0.065], ["C", 0.5, 0.6667, 0.065], ["C", 0.5, 0.1667, 0.065], ["C", 0.6667, 0.5, 0.065], ["C", 0.8333, 0.8333, 0.065], ["C", 0.6667, 1.0, 0.065], ["C", 0.8333, 0.3333, 0.065], ["C", 0.0, 0.6667, 0.065], ["C", 0.0, 0.1667, 0.065], ["Si", 0.1667, 0.5, 0.1042], ["Si", 0.3333, 0.8333, 0.1042], ["Si", 0.1667, 1.0, 0.1042], ["Si", 0.3333, 0.3333, 0.1042], ["Si", 0.5, 0.6667, 0.1042], ["Si", 0.5, 0.1667, 0.1042], ["Si", 0.6667, 0.5, 0.1042], ["Si", 0.8333, 0.8333, 0.1042], ["Si", 0.6667, 1.0, 0.1042], ["Si", 0.8333, 0.3333, 0.1042], ["Si", 0.0, 0.6667, 0.1042], ["Si", 0.0, 0.1667, 0.1042], ["C", 0.1667, 0.6667, 0.1172], ["C", 0.3333, 0.0, 0.1172], ["C", 0.1667, 0.1667, 0.1172], ["C", 0.3333, 0.5, 0.1172], ["C", 0.5, 0.8333, 0.1172], ["C", 0.5, 0.3333, 0.1172], ["C", 0.6667, 0.6667, 0.1172], ["C", 0.8333, 0.0, 0.1172], ["C", 0.6667, 0.1667, 0.1172], ["C", 0.8333, 0.5, 0.1172], ["C", 0.0, 0.8333, 0.1172], ["C", 0.0, 0.3333, 0.1172], ["Si", 0.1667, 0.6667, 0.1563], ["Si", 0.3333, 0.0, 0.1563], ["Si", 0.1667, 0.1667, 0.1563], ["Si", 0.3333, 0.5, 0.1563], ["Si", 0.5, 0.8333, 0.1563], ["Si", 0.5, 0.3333, 0.1563], ["Si", 0.6667, 0.6667, 0.1563], ["Si", 0.8333, 0.0, 0.1563], ["Si", 0.6667, 0.1667, 0.1563], ["Si", 0.8333, 0.5, 0.1563], ["Si", 0.0, 0.8333, 0.1563], ["Si", 0.0, 0.3333, 0.1563], ["C", 1.0, 0.5, 0.1691], ["C", 0.1667, 0.8333, 0.1691], ["C", 0.0, 0.0, 0.1691], ["C", 0.1667, 0.3333, 0.1691], ["C", 0.3333, 0.6667, 0.1691], ["C", 0.3333, 0.1667, 0.1691], ["C", 0.5, 0.5, 0.1691], ["C", 0.6667, 0.8333, 0.1691], ["C", 0.5, 1.0, 0.1691], ["C", 0.6667, 0.3333, 0.1691], ["C", 0.8333, 0.6667, 0.1691], ["C", 0.8333, 0.1667, 0.1691], ["Si", 1.0, 0.5, 0.2083], ["Si", 0.1667, 0.8333, 0.2083], ["Si", 0.0, 0.0, 0.2083], ["Si", 0.1667, 0.3333, 0.2083], ["Si", 0.3333, 0.6667, 0.2083], ["Si", 0.3333, 0.1667, 0.2083], ["Si", 0.5, 0.5, 0.2083], ["Si", 0.6667, 0.8333, 0.2083], ["Si", 0.5, 1.0, 0.2083], ["Si", 0.6667, 0.3333, 0.2083], ["Si", 0.8333, 0.6667, 0.2083], ["Si", 0.8333, 0.1667, 0.2083], ["C", 0.1667, 0.6667, 0.2214], ["C", 0.3333, 0.0, 0.2214], ["C", 0.1667, 0.1667, 0.2214], ["C", 0.3333, 0.5, 0.2214], ["C", 0.5, 0.8333, 0.2214], ["C", 0.5, 0.3333, 0.2214], ["C", 0.6667, 0.6667, 0.2214], ["C", 0.8333, 0.0, 0.2214], ["C", 0.6667, 0.1667, 0.2214], ["C", 0.8333, 0.5, 0.2214], ["C", 0.0, 0.8333, 0.2214], ["C", 0.0, 0.3333, 0.2214], ["H", 0.1667, 0.6667, 0.2435], ["H", 0.3333, 0.0, 0.2435], ["H", 0.1667, 0.1667, 0.2435], ["H", 0.3333, 0.5, 0.2435], ["H", 0.5, 0.8333, 0.2435], ["H", 0.5, 0.3333, 0.2435], ["H", 0.6667, 0.6667, 0.2435], ["H", 0.8333, 0.0, 0.2435], ["H", 0.6667, 0.1667, 0.2435], ["H", 0.8333, 0.5, 0.2435], ["H", 0.0, 0.8333, 0.2435], ["H", 0.0, 0.3333, 0.2435], ["O", 0.9245, 0.997, 0.6923], ["O", 0.1661, 0.9454, 0.6927], ["O", 0.4428, 0.6085, 0.6519], ["Al", 0.5683, 0.9774, 0.7996], ["O", 0.5063, 0.422, 0.9223], ["Si", 0.4694, 0.1503, 0.7557], ["O", 0.4555, 0.5629, 0.8732], ["O", 0.6677, 0.3097, 0.6043], ["O", 0.4015, 0.199, 0.6912], ["O", 0.3466, 0.7916, 0.9213], ["Al", 0.7445, 0.9995, 0.6207], ["O", 0.6201, 0.6003, 0.8297], ["O", 0.0029, 0.9689, 0.9665], ["O", 0.6869, 0.3322, 0.9006], ["O", 0.1058, 0.4335, 0.7384], ["Al", 0.3014, 0.6337, 0.6611], ["O", 0.5989, 0.2343, 0.7289], ["O", 0.0395, 0.0016, 0.6006], ["O", 0.5489, 0.7186, 0.9237], ["O", 0.8256, 0.9172, 0.9182], ["O", 0.2272, 0.5863, 0.6936], ["O", 0.684, 0.4547, 0.6957], ["O", 0.8596, 0.6724, 0.6024], ["Al", 0.5118, 0.6538, 0.8028], ["O", 0.8732, 0.1886, 0.966], ["O", 0.1406, 0.8225, 0.9668], ["O", 0.339, 0.22, 0.9644], ["Si", 0.0884, 0.9026, 0.853], ["Si", 0.0223, 0.0119, 0.6337], ["Si", 0.5403, 0.222, 0.8841], ["Si", 0.1635, 0.2118, 0.8439], ["Si", 0.8474, 0.6738, 0.6357], ["O", 0.1732, 0.1283, 0.6488], ["Si", 0.9334, 0.1344, 0.7073], ["O", 0.3119, 0.3236, 0.8259], ["Al", 0.1627, 0.4012, 0.8956], ["O", 0.7478, 0.6953, 0.8858], ["O", 0.5863, 0.8307, 0.7927], ["Si", 0.0453, 0.285, 0.7568], ["Si", 0.0105, 0.3322, 0.9523], ["O", 0.6322, 0.9992, 0.9225], ["O", 0.4213, 0.2376, 0.7747], ["O", 0.4194, 0.9518, 0.8183], ["O", 0.0207, 0.153, 0.7362], ["O", 0.4954, 0.3221, 0.8659], ["Si", 0.0822, 0.4517, 0.7056], ["Si", 0.3325, 0.8216, 0.6124], ["Al", 0.563, 0.5825, 0.9027], ["Al", 0.4843, 0.008, 0.6588], ["O", 0.3871, 0.0823, 0.6422], ["Si", 0.3727, 0.6692, 0.934], ["O", 0.4276, 0.8082, 0.8632], ["O", 0.6391, 0.0472, 0.6402], ["O", 0.0157, 0.9321, 0.8805], ["Al", 0.7774, 0.733, 0.846], ["O", 0.0295, 0.2919, 0.6916], ["O", 0.1821, 0.2752, 0.8748], ["Al", 0.7329, 0.1701, 0.745], ["O", 0.4412, 0.3599, 0.6481], ["O", 0.9662, 0.8443, 0.6477], ["O", 0.0224, 0.3282, 0.9197], ["Al", 0.9839, 0.8781, 0.6883], ["O", 0.8855, 0.5727, 0.6548], ["O", 0.8079, 0.1459, 0.5978], ["Al", 0.4616, 0.979, 0.9298], ["O", 0.4557, 0.1356, 0.9153], ["O", 0.475, 0.9995, 0.9654], ["O", 0.6806, 0.863, 0.9662], ["Al", 0.591, 0.3156, 0.9318], ["Si", 0.8924, 0.8327, 0.902], ["Si", 0.5105, 0.527, 0.6364], ["O", 0.3363, 0.685, 0.5984], ["O", 0.189, 0.8248, 0.6008], ["Si", 0.394, 0.9319, 0.851], ["O", 0.8471, 0.6819, 0.9682], ["Si", 0.3207, 0.0143, 0.7052], ["O", 0.9751, 0.7847, 0.9234], ["O", 0.6615, 0.336, 0.9644], ["O", 0.6338, 0.2272, 0.6686], ["Si", 0.0449, 0.4106, 0.6214], ["O", 0.7291, 0.0976, 0.8183], ["O", 0.2268, 0.8834, 0.8592], ["O", 0.4632, 0.5138, 0.7808], ["O", 0.8979, 0.7082, 0.7012], ["O", 0.5732, 0.0869, 0.7685], ["O", 0.4318, 0.9698, 0.6934], ["O", 0.9989, 0.4931, 0.5983], ["O", 0.1626, 0.3384, 0.9663], ["Si", 0.59, 0.2832, 0.6956], ["O", 0.0093, 0.4735, 0.9657], ["Si", 0.8593, 0.5554, 0.689], ["O", 0.2023, 0.5453, 0.8739], ["Al", 0.7227, 0.2425, 0.6338], ["O", 0.9039, 0.3148, 0.6394], ["O", 0.3317, 0.0311, 0.7382], ["Si", 0.6808, 0.8915, 0.9335], ["O", 0.5111, 0.0821, 0.8663], ["O", 0.9512, 0.7656, 0.839], ["O", 0.6826, 0.624, 0.6427], ["O", 0.9432, 0.4799, 0.7022], ["O", 0.1629, 0.533, 0.6397], ["Al", 0.3598, 0.3822, 0.9484], ["Si", 0.8405, 0.0598, 0.8305], ["O", 0.3692, 0.6019, 0.8271], ["Si", 0.355, 0.6351, 0.8586], ["O", 0.1581, 0.2919, 0.7794], ["Al", 0.4705, 0.4454, 0.8464], ["O", 0.4682, 0.9672, 0.5985], ["O", 0.1528, 0.0579, 0.8375], ["O", 0.8816, 0.2465, 0.7665], ["O", 0.3583, 0.8184, 0.6455], ["O", 0.7934, 0.9061, 0.8424], ["O", 0.4903, 0.5027, 0.6028], ["O", 0.6726, 0.8428, 0.6007], ["O", 0.7739, 0.1124, 0.7151], ["O", 0.3055, 0.4976, 0.9233], ["Al", 0.3361, 0.3396, 0.7863], ["O", 0.4891, 0.5185, 0.9688], ["Si", 0.3442, 0.1919, 0.6552], ["Si", 0.9945, 0.818, 0.9559], ["O", 0.893, 0.0368, 0.6396], ["O", 0.3424, 0.6635, 0.9665], ["O", 0.1252, 0.335, 0.6021], ["O", 0.0039, 0.186, 0.8329]]}, "definitions": "The barrier for holes is the channel's valence edge less the insulator's, and that for electrons is the insulator's conduction edge less the channel's. By our own rule, the glass's valence edge passes over one filled level for every 20 anions, which in oxides usually puts it 0.2 to 0.7 eV under the highest, and with nitrogen can put it further. Its conduction edge passes over up to as many empty levels that are spread over fewer than ten atoms.", "run_times": ["r²SCAN and HSE06 on the channel's crystal (8 atoms): 8 s on 16 vCPUs (Intel Xeon).", "melt, quench and vibrations of the glass with PET-MAD, 6 runs (112 atoms): 2,626 to 3,510 s each on 4 vCPUs (AMD EPYC).", "r²SCAN relaxation of the glass in the DFT code, 6 runs (112 atoms): 91 to 248 s each on 16 vCPUs (AMD EPYC, Intel Xeon).", "levels of the glass in the DFT code, once with HSE06 and twice with dielectric-dependent PBE0, 6 runs (112 atoms): 170 to 353 s each on 16 vCPUs (AMD EPYC, Intel Xeon).", "melt and quench of the insulator on the channel with PET-MAD, 10 runs (292 atoms): 767 to 2,076 s each on 16 vCPUs (AMD EPYC, Intel Xeon).", "r²SCAN relaxation of the stack in the DFT code, 10 runs (388 atoms): 152 to 309 s each on 16 vCPUs (AMD EPYC)."]}